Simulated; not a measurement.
{"formula": "Ca2AgZn7", "space_group": "P-4m2", "property": "plasma frequency and Fermi velocity", "method": {"name": "r²SCAN", "program": "The DFT code and BoltzTraP2 26.3.1", "known_error": "In our tests on 28 metals, its plasma frequencies missed the measured ones by 13% in the median and were mostly too high, most of all in the magnets Fe and FeSn, at 1.7 and 2.6 times the measured."}, "notes": ["BoltzTraP2 interpolated the bands from 1768 irreducible k-points. The sums over the Fermi surface are at 300 K, without spin–orbit coupling. The plasma frequency is Drude's, unscreened. All electrons are taken to have one mean free path λ, which isn't calculated. Correlations that make electrons heavier are left out."], "structure": {"cell": {"a": 4.159, "c": 10.93}, "sites": [["Ca", "2g", 0, 0.5, 0.2563], ["Ag", "1a", 0, 0, 0], ["Zn", "1b", 0.5, 0.5, 0], ["Zn", "1c", 0.5, 0.5, 0.5], ["Zn", "1d", 0, 0, 0.5], ["Zn", "2g", 0, 0.5, 0.6321], ["Zn", "2g", 0, 0.5, 0.8577]], "relaxed_in": "r²SCAN", "starting_structure": "a calculated one from the Alexandria database"}, "values": {"plasma_frequency_eV": 6.41, "rms_fermi_velocity_1e5_m_per_s": 7.98, "resistivity_times_mean_free_path_1e-16_ohm_m2": 10.3, "lowest_plasma_frequency_eV": 5.62, "highest_plasma_frequency_eV": 6.77, "resistivity_times_mean_free_path_along_best_axis_1e-16_ohm_m2": 9.03, "resistivity_times_mean_free_path_along_worst_axis_1e-16_ohm_m2": 14.2}, "ground_state": {"method": "r²SCAN", "program": "dft", "energy_above_hull_meV_per_atom": 37, "magnetic_order": "none"}, "notes_on_the_results": {"notes": ["The plasma frequency is 6.77 eV in the ab plane and 5.62 along c, with a root mean square of 6.41. On their own k-mesh, these sums have 0.47 states per eV and atom at the Fermi level.", "The resistivity times λ is 9.03 × 10⁻¹⁶ Ω m² in the ab plane and 14.2 along c, with a harmonic mean of 10.3."]}, "run_times": {"this_property": ["r²SCAN single point with band energies (10 atoms, 256 k-points, bands at 50 k-points): 29 s on 4 vCPUs (AMD EPYC).", "r²SCAN single point with band energies, 9 runs (10 atoms, 256 k-points): from 15 s (bands at 115 k-points) to 34 s (bands at 884 k-points) on 16 vCPUs (AMD EPYC), summing to 3.7 min.", "BoltzTraP2, band interpolation and Boltzmann transport, 5 runs (10 atoms): from 11 s (9 bands, 50 irreducible k-points) to 57 s (10 bands, 1,768 irreducible k-points) on 4 vCPUs (Intel Xeon), summing to 2.3 min.", "Together these used 71 vCPU-minutes."]}}